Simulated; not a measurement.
{"formula": "Ca4PdGa", "space_group": "C2/c", "property": "Bader charges", "method": {"name": "r²SCAN, with Bader's analysis of the density", "program": "our DFT code", "known_error": "In our tests on over 100 crystals, our DFT code's and VASP's mean charges of an element differed by 0.01 e in the median, and by about 0.3 e at most, in perchlorates, where our DFT code's match a calculation with all the electrons."}, "notes": ["A Bader charge is not an oxidation state: in a salt it's usually smaller, and in an alloy it also counts how the atoms share the space.", "Our own script averages the atoms' charges, and gives any maximum of the density on a bond between two like atoms of a non-metal or metalloid to those atoms.", "Electrons between the atoms, as in an electride, count as an atom's unless the density has a maximum there."], "caution": "The crystal's structure or ground state is in some doubt; see the notes after the results.", "structure": {"cell": {"a": 9.358, "b": 13.882, "c": 6.498, "beta": 121.64}, "sites": [["Ca", "8f", 0.1252, 0.1786, 0.0899], ["Ca", "8f", 0.2022, 0.4408, 0.2762], ["Pd", "4e", 0, 0.0043, 0.25], ["Ga", "4e", 0, 0.6359, 0.25]], "relaxed_in": "r²SCAN", "starting_structure": "a calculated one from the Alexandria database"}, "values": {"mean_charges_e": {"Ca": 1.21, "Pd": -2.09, "Ga": -2.77}, "mean_basin_volumes_Å3": {"Ca": 19.1, "Pd": 43.1, "Ga": 60.2}}, "ground_state": {"method": "r²SCAN", "program": "our DFT code", "energy_above_hull_meV_per_atom": 49, "magnetic_order": "ferromagnetic", "kind_of_order_is_decided_in_this_method": false}, "notes_on_the_results": {"notes": ["The remaining notes are on the crystal's structure and ground state.", "The magnetic order is undecided, since no order with opposed spins was tried. DFT often gives a metal weak moments that the real one lacks, so this one's may not be real."]}, "run_times": {"this_property": ["Our DFT code, r²SCAN single point with Bader charges (12 atoms, 288 k-points, spin-polarised): 79 s on 16 vCPUs (AMD EPYC)."]}}